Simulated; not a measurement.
{"formula": "Li2USeS2", "space_group": "C2/m", "property": "orbital make-up of the electronic states", "method": {"name": "r²SCAN, with Löwdin's projections of the states", "program": "our DFT code", "known_error": "In our tests on 61 crystals, our DFT code and VASP agreed within 0.05 eV on a centre and 1 point on a share nine times in ten, but another choice of orbitals often changes a share by 10 to 60% of itself, and typically moves a centre by 0.1 eV, or by 0.3 for an early metal's d and 0.7 for a metal's p."}, "notes": ["Our DFT code projects the states on free atoms' orbitals, made orthogonal by Löwdin's method, and our own script averages over energy, so counts and shares are approximate.", "A shell's centre is the mean energy of the middle 80% of its filled states, over all its element's atoms, and its marks are the means around their 10% and 90% points. Its count includes its share of the bonds, so a formally empty shell has one too.", "Energies are from the Fermi level, and states are counted down to −12 eV, or −17 for U 6d, Se 4p and S 3p. A shell may have gaps between its marks, so its centre is a mean and needn't be a level. Weight in a distant band can pull a mark far out, and the centre too.", "In reality the 5f states of U are much changed by spin–orbit coupling and by correlation, which are left out, so their figures are only a rough guide.", "Densities of states are of both spins, and are converged to about 5%, except beside narrow peaks and in dips. Those at the Fermi level are averaged over about 0.1 eV, so beside a steep edge they take in its tail.", "The rest of the states lies in shells that aren't named, such as most elements' outer s, or in no orbital, as between the atoms. Most metals' empty p shells aren't projected on, so their neighbours' counts and shares take in part of that weight.", "The d shell of U is wide enough to take in part of the neighbours' states, so its weight in the filled states and at the Fermi level can be too high.", "These states are calculated without spin–orbit coupling, which would split Se 4p.", "The remaining notes are on the crystal's structure and ground state.", "A partly filled 5f shell has several states in r²SCAN, and a calculation can end in one that is up to 0.1 eV per atom above the lowest, with another gap and another ranking of the magnetic orders.", "The ground state's moments on uranium are the spins alone, without the orbital moments that spin–orbit coupling brings. The real moments on uranium, and their order, may be quite different, or they may vanish.", "r²SCAN puts the filled 5f levels of uranium too high and the empty ones too low, which can close a gap, and then makes its magnetic order unreliable.", "r²SCAN can give a metal moments that are too large, or that the real one lacks, and can choose the wrong order."], "caution": "The crystal's structure or ground state is in some doubt; see the notes after the results.", "structure": {"cell": {"a": 6.814, "b": 11.936, "c": 6.626, "beta": 109.81}, "sites": [["Li", "2a", 0, 0, 0], ["Li", "2d", 0, 0.5, 0.5], ["Li", "4g", 0, 0.3241, 0], ["U", "4h", 0, 0.1704, 0.5], ["Se", "4i", 0.2497, 0, 0.7607], ["S", "8j", 0.2459, 0.1726, 0.2568]], "relaxed_in": "r²SCAN", "starting_structure": "a calculated one, made by putting other elements into a structure from the Materials Project or the Crystallography Open Database and relaxing it with the learned potential PET-OMat"}, "values": {"filled_shells": {"U 6d": {"electrons_per_atom": 2.4, "centre_eV": null, "lower_mark_eV": null, "upper_mark_eV": -2.5}, "U 5f": {"electrons_per_atom": 2.9, "centre_eV": -1.15, "lower_mark_eV": -2.9, "upper_mark_eV": -0.3}, "Se 4p": {"electrons_per_atom": 4.7, "centre_eV": -2.87, "lower_mark_eV": -4.3, "upper_mark_eV": -1.9}, "S 3p": {"electrons_per_atom": 4.7, "centre_eV": -3.25, "lower_mark_eV": -4.5, "upper_mark_eV": -2.1}}, "states_at_the_fermi_level_per_eV_per_atom": 0.11, "mean_states_per_eV_per_atom_in_ranges_from_the_fermi_level": {"−1.5 to 0 eV": 0.22, "−0.3 to 0 eV": 0.21, "0 to 0.3 eV": 0.19, "0 to 1.5 eV": 0.68}, "shares_at_the_fermi_level_percent": {"U 5f": 81, "U 6d": 6, "S 3p": 6, "Se 4p": 4, "the rest": 3}, "states_at_the_fermi_level_per_eV_per_atom_of_its_element": {"U 6d": 0.043, "U 5f": 0.54, "Se 4p": 0.028, "S 3p": 0.02}}, "ground_state": {"method": "r²SCAN", "program": "our DFT code", "energy_above_hull_meV_per_atom": 0, "magnetic_order": "ferromagnetic", "kind_of_order_is_decided_in_this_method": false}, "notes_on_the_results": {"notes": ["Part of U 6d lies far down, among the s bands, which pull its lower mark down to −13.0 eV, and can pull its centre too, which comes out at −5.08 eV, so neither is given as a value.", "Within 1.5 eV of the Fermi level the density of states, per eV and atom and averaged over about 0.1 eV, is highest (2.52) at the upper end of that range. Unaveraged, it is under 0.002, as in a gap or a very light band, from about −1.61 to −0.91 eV.", "The remaining notes are on the crystal's structure and ground state.", "The magnetic order is undecided, since the lowest states are too close to rank with confidence.", "The ground state's bands, in r²SCAN, touch or overlap only slightly, and that functional can close a real gap.", "Spin–orbit coupling takes the ground state's density of states at the Fermi level from 0.11 to 0.15 per eV per atom."]}, "run_times": {"this_property": ["Our DFT code, r²SCAN single point with density of states (12 atoms, 294 k-points, 1,584-point k-mesh for the density of states, spin-polarised): 81 s on 16 vCPUs (AMD EPYC)."]}}